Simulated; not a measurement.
{"subject": "a clean grain boundary", "material": "W (bcc)", "boundary": "Σ37 (750)[001] symmetric tilt boundary", "method": "Plane-wave PAW DFT in our DFT code, at 0 K, without vibrations or spin–orbit coupling. The cell is a periodic bicrystal of 72 atoms, with two equivalent boundaries about 13 Å apart. r²SCAN relaxed its atoms (to 0.01 eV/Å, from a shaken start in place of the program's test for saddles) and its third vector, with the other two held at r²SCAN's bulk lattice. The boundary's energy is the bicrystal's excess over the perfect crystal, on the same k-points in the plane. The work of separation is the energy to part one boundary into two faces in the same repeat, so it has no plastic work and no larger reconstruction. The faces are as the cut leaves them, and may keep part of the boundary. r²SCAN relaxed the faces on a coarser mesh, and their energy is on the bicrystal's. The values in PBEsol and RPBE are single points on r²SCAN's structures, scaled evenly to each method's own bulk volume. The bicrystal's mesh has 88 k-points, a Gaussian smearing of 0.15 eV is extrapolated to none, and the smooth cutoff's middle is 450 eV in r²SCAN, 450 eV in PBEsol and 450 eV in RPBE. The search for lower electronic states was on for these energies.", "search": "Potentials only proposed the structures. 1,307 trials, many with annealing, varied the grains' slide and the boundary's number of atoms, in repeats of up to 2 coincidence cells. Most ran on the learned potential NEP89, and the learned potential PET-MAD ranked the best. The first two searches, which were independent, ended on the same energy. r²SCAN relaxed 3 candidates, and this is the lowest that ended soundly, or the simplest within 0.003 J/m² plus 0.7% of it. The cut is the weakest that the potential found among 60 flat and wavy ones.", "lab_check": "This sort missed its lab check, of clean boundaries in metals. The median of three of our higher-energy boundaries stood for a polycrystal. The energies were measured hot, and ours are at 0 K. Works of separation are unchecked.", "our_tests": "These are of samples from all our crystals. Of 62 boundaries searched again, about three times as long and from other seeds, 4 fell by 3 to 5% in energy and no other by over 1%. In 30, grains 1.7 times as thick changed the energy by 1.3% on average (at most 6.5%), and the excess volume by 0.03 Å (10% of its mean). Relaxing 13 again, with no symmetry and the program's own tolerances and test for saddles, left 12 within 0.5%, while one grain of the other transformed. On six, VASP's r²SCAN was within 3% of our DFT code's in the work of separation, and in the energy within 4%, or 0.003 J/m² for a twin of 0.02.", "geometry": {"relation": "The upper grain is the lower one turned by 180° about the boundary's normal.", "disorientation_deg": 18.9, "lower_grain's_directions": {"x": "[001]", "y": "[5-70]"}, "r²SCAN_lattice_constants_A": [3.169, 3.169, 3.169], "in_series": ["symmetric tilt about [001], at 71.1° (the tilt angle, which is 0° on (100))"]}, "boundary_energy_J_m2": {"r²SCAN": 2.321, "PBEsol": 2.217, "RPBE": 2.076}, "work_of_separation_J_m2": {"r²SCAN": 5.37, "PBEsol": 5.53, "RPBE": 4.66}, "agreement": "The methods agree on the sign of the boundary's energy, and span 11% of r²SCAN's value. The methods agree on the sign of the work of separation, and span 16% of r²SCAN's value.", "r²SCAN_form": {"about": "A bond joins atoms within 3.83 Å. An atom is disturbed if its nearest shells, of twelve or more atoms, lie, as a root mean square, over a tenth of the shortest bond from their places in either grain. A hole's radius is the distance from its middle to the nearest nucleus. Counts are for one boundary.", "excess_volume_A3_per_A2": 0.21, "repeat_in_coincidence_cells": 1, "repeat's_area_A2": 43.2, "the_boundary's_plane_is": "a glide plane", "disturbed_atoms_per_nm2": 32.4, "net_bonds_missing_per_nm2": 4.6, "bonds_cut_in_separation_per_nm2": 55.6, "shortest_distances_A": {"bicrystal": {"W–W": 2.49}, "bulk": {"W–W": 2.74}}, "roomiest_hole's_radius_A": {"bicrystal": 2.05, "bulk": 1.77}}, "r²SCAN_sites": {"about": "The 12 most disturbed of the boundary's unlike sites, and then the bulk's.", "columns": ["element", "height_over_the_boundary_A", "in_each_repeat", "bonds", "shortest_bond_A", "mean_bond_A", "voronoi_volume_A3", "bader_charge_e"], "rows": [["W", 0.54, 2, 13, 2.49, 2.92, 15.9, -0.04], ["W", 0.73, 2, 15, 2.67, 3.09, 18.1, 0.08], ["W", 1.58, 2, 13, 2.49, 2.89, 15.7, -0.06], ["W", 0.59, 2, 14, 2.67, 2.96, 16.3, -0.03], ["W", 1.97, 2, 14, 2.64, 3.01, 17.5, 0.05], ["W", 2.64, 2, 13, 2.53, 2.89, 15.7, -0.05], ["W", 1.72, 2, 14, 2.64, 2.95, 16.2, -0.02], ["W", 3.16, 2, 14, 2.66, 2.96, 16.5, 0.01], ["W", 2.87, 2, 14, 2.66, 2.93, 16.0, 0.01], ["W", 3.67, 2, 14, 2.57, 2.94, 15.7, -0.02], ["W", 4.3, 2, 14, 2.69, 2.94, 16.2, 0.01], ["W", 3.97, 2, 14, 2.69, 2.93, 16.0, 0.02], ["W", "bulk", null, 14, 2.74, 2.93, 15.9, 0.0]]}, "r²SCAN_other_forms": [{"repeat_in_coincidence_cells": 1, "boundary_energy_J_m2": 2.448, "excess_volume_A3_per_A2": 0.22}, {"repeat_in_coincidence_cells": 1, "boundary_energy_J_m2": 2.504, "excess_volume_A3_per_A2": 0.24}], "r²SCAN_structure": {"about": "The relaxed bicrystal, in Cartesian Å. One boundary lies at z = 13.47, and the other at about 0.", "cell": [[3.169, 0.0, 0.0], [1.584, 13.63, 0.0], [0.0, 0.0, 26.949]], "atoms": ["W 2.30 5.47 0.54", "W 3.89 7.71 0.59", "W 2.23 9.91 0.73", "W 3.37 12.22 1.58", "W 0.17 0.83 1.72", "W 1.87 2.99 1.97", "W 3.69 5.24 2.64", "W 2.12 7.48 2.87", "W 3.63 9.65 3.16", "W 1.91 11.86 3.67", "W 1.89 0.48 3.97", "W 0.36 2.67 4.30", "W 2.02 4.87 4.75", "W 3.62 7.10 5.09", "W 2.01 9.30 5.43", "W 3.54 11.50 5.83", "W 0.35 0.10 6.18", "W 1.96 2.31 6.53", "W 3.59 4.51 6.95", "W 2.03 6.72 7.29", "W 3.59 8.94 7.64", "W 1.96 11.14 8.05", "W 3.51 13.34 8.38", "W 0.35 1.94 8.72", "W 2.02 4.15 9.18", "W 3.65 6.33 9.50", "W 2.05 8.58 9.81", "W 3.50 10.80 10.31", "W 1.84 12.96 10.61", "W 1.85 1.57 10.84", "W 0.51 3.82 11.50", "W 2.20 5.99 11.76", "W 3.76 8.23 11.90", "W 1.73 10.54 12.75", "W 3.24 12.74 12.89", "W 3.25 1.34 12.94", "W 2.46 8.16 14.01", "W 0.86 5.92 14.06", "W 2.52 3.72 14.20", "W 1.39 1.41 15.05", "W 4.58 12.80 15.19", "W 2.89 10.64 15.44", "W 1.06 8.39 16.11", "W 2.64 6.15 16.34", "W 1.12 3.98 16.64", "W 2.84 1.77 17.14", "W 2.86 13.15 17.45", "W 4.40 10.97 17.77", "W 2.73 8.76 18.23", "W 1.13 6.53 18.57", "W 2.75 4.33 18.90", "W 1.22 2.13 19.31", "W 4.40 13.54 19.66", "W 2.80 11.32 20.00", "W 1.16 9.12 20.42", "W 2.73 6.91 20.77", "W 1.16 4.69 21.12", "W 2.80 2.49 21.52", "W 1.25 0.29 21.86", "W 4.40 11.69 22.20", "W 2.73 9.48 22.65", "W 1.10 7.30 22.98", "W 2.70 5.05 23.28", "W 1.25 2.83 23.79", "W 2.91 0.67 24.08", "W 2.90 12.06 24.31", "W 4.24 9.81 24.98", "W 2.55 7.64 25.23", "W 0.99 5.40 25.37", "W 3.02 3.09 26.22", "W 1.52 0.89 26.36", "W 1.50 12.29 26.41"]}, "run_times": ["search for the boundary's low forms, on the learned potential NEP89 (in LAMMPS) and the learned potential PET-MAD, 2 runs: 294 to 319 s each on 16 vCPUs (AMD EPYC, Intel Xeon).", "r²SCAN relaxation of the bulk, in our DFT code (1 atoms): 18 s on 16 vCPUs (AMD EPYC).", "r²SCAN relaxation of one form of the boundary, with single points of it and of the perfect crystal, in our DFT code, 3 runs (66 to 72 atoms): 386 to 505 s each on 16 vCPUs (AMD EPYC, Intel Xeon).", "r²SCAN single points of the bicrystal and the perfect crystal, in our DFT code, 3 runs (66 to 72 atoms): 804 to 2,175 s each on 16 vCPUs (AMD EPYC, Intel Xeon).", "search for the weakest cut, on the learned potential PET-MAD (72 atoms): 37 s on 16 vCPUs (AMD EPYC).", "r²SCAN relaxation and single point of the cleaved cell, in our DFT code (72 atoms): 1,654 s on 16 vCPUs (AMD EPYC).", "PBEsol relaxation of the bulk, in our DFT code (1 atoms): 13 s on 16 vCPUs (AMD EPYC).", "PBEsol single points of the bicrystal and the perfect crystal, in our DFT code (37 atoms): 901 s on 16 vCPUs (AMD EPYC).", "PBEsol single point of the cleaved cell, in our DFT code (72 atoms): 1,003 s on 16 vCPUs (AMD EPYC).", "RPBE relaxation of the bulk, in our DFT code (1 atoms): 14 s on 16 vCPUs (AMD EPYC).", "RPBE single points of the bicrystal and the perfect crystal, in our DFT code (72 atoms): 834 s on 16 vCPUs (Intel Xeon).", "RPBE single point of the cleaved cell, in our DFT code (72 atoms): 500 s on 16 vCPUs (AMD EPYC)."]}